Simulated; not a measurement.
{"material": "amorphous SiO₂/largely crystalline HfO₂ with an oxide layer of 75% Eu and 25% La", "family": "dipole layers between amorphous silica and largely crystalline hafnia", "design": {"dopant": "Eu", "codopant": "La", "share": 25}, "added_cations_1e14_per_cm2": {"Eu": 5.44, "La": 1.81}, "method": "Learned potentials made this structure. NEP89 quenched the two films, and PET-MAD relaxed them, and then, with every mass set to 25 u, melted the middle of the stack at 5000 K, held it at 3200 K for 4.5 ps, cooled it to 1400 K in 9 ps and then to 100 K, and relaxed it. r²SCAN in VASP at 420 eV (PAW, Γ point, dipole correction) then relaxed it for up to 12 steps, towards 0.12 eV/Å. Atoms tagged 0 stayed where the potentials put them, and those tagged 2 moved as one body. A threshold shift is the vacuum step of a blank, which is the same stack with a layer of HfO₂, less this stack's. The learned potential is poor for open 4f shells, so it melted Y in place of Eu, and only the DFT relaxation tells the two apart. There Eu is trivalent, with its 4f electrons held in the core, so their levels are left out of the gap. Our DFT code has no PAW file of Eu, Gd or Yb with 4f in the core, so VASP calculated these cells. The undoped ones are our DFT code's.", "check_against_measurements": "This method missed its check: for six elements, differences between mean shifts were 0.32 V off, where 0.25 was allowed and predicting no change gives 0.44. That supports a large change's direction, and not its size. The other quantities are unchecked. No measured shift was compared for Eu.", "limits": "There is no silicon channel, gate metal or fixed charge, and the layer was put at the interface by hand. The potentials have no explicit long-range electrostatics. PET-MAD's energies favour large dipoles more than r²SCAN's do, so it probably exaggerates differences between layers. The slab's free faces can set its gap. The melt's height is fixed by an assumed volume for each oxide, which the added thickness mostly repeats.", "note": "This is one small glass. Its step scatters from glass to glass by 0.6 to 1.2 V, depending on the layer, so only the mean of many is a prediction. A state's shares are of its weight inside VASP's PAW spheres, and another division would give other shares.", "zero_of_the_shifts": "The blank only adds HfO₂ to HfO₂, which should shift nothing, yet its vacuum step lies 0.26 ± 0.05 V from that of the stack with no layer, for an unknown cause. So the zero of these shifts is unsure by about that much, and those from the blank were mostly more negative than the measured ones.", "threshold_shift_of_all_cells_V": {"mean": -0.453, "standard_error": 0.068, "cells": 128, "mean_from_the_stack_with_no_layer": -0.188}, "r2SCAN": {"vacuum_step_hafnia_less_silica_eV": -0.684, "slab_gap_eV": 4.205, "highest_filled_state_shares": {"Si": 0.0, "O": 0.94, "Hf": 0.05, "Eu": 0.01, "La": 0.0}, "lowest_empty_state_shares": {"Si": 0.02, "O": 0.2, "Hf": 0.14, "Eu": 0.34, "La": 0.31}, "threshold_shift_V": -1.291, "largest_force_left_eV_per_angstrom": 0.144, "dopants": {"Eu": {"effective_coordination_number": 5.33, "oxygen_bond_angstrom": 2.287, "share_of_its_oxygens_on_Si": 0.41, "share_of_its_oxygens_on_Hf": 0.59}, "La": {"effective_coordination_number": 5.18, "oxygen_bond_angstrom": 2.38, "share_of_its_oxygens_on_Si": 0.18, "share_of_its_oxygens_on_Hf": 0.82}}, "Si_O_Si_bridges": 43, "oxygens_on_one_Si": 10, "O_O_bonds": 0}, "structure_from_the_learned_potentials": {"cell_angstrom": [10.5, 10.5, 29.0], "elements": "Si Si O O O Si O Si Si O O Si O O Si O O O O O O Si O O Si Si Si Si O O O Si O O O O Si O Si O O O O O Si O O O Si O O Si O Si O O Si O O O Si O Si O O O O O Si O Si O O O O Hf O Hf O Hf O O Hf O Hf Hf O O Hf O O O Hf O Hf O Hf O O O Hf O Hf O Hf Hf O Hf O O O O O O O O O O O O Hf O O O O Hf Hf O O Hf O O O Hf Hf Hf O Hf O O Hf O O O Eu O Eu O O O O O Eu O O O O O O La La Eu Eu Eu", "tags": "01101100010001111011011010111101100111011111110010010011101000001100010021211111222212222112121221111122111221211121212122121212122221222111221111111111111111111111", "positions_angstrom": [[5.265, 9.789, 6.135], [7.611, 5.706, 9.186], [5.678, 4.661, 20.267], [4.364, 3.748, 6.54], [8.627, 5.097, 10.312], [0.558, 0.804, 16.236], [2.082, 4.79, 7.191], [4.171, 7.804, 8.149], [0.012, 1.104, 6.862], [3.983, 9.657, 11.774], [4.382, 6.175, 7.868], [0.307, 8.926, 5.871], [2.952, 1.602, 7.345], [8.724, 0.226, 10.979], [8.876, 9.114, 11.188], [7.859, 2.397, 12.426], [7.17, 6.055, 12.878], [5.263, 8.869, 7.513], [9.805, 2.681, 10.643], [9.894, 8.837, 12.393], [6.665, 4.502, 8.661], [3.818, 8.101, 11.327], [1.799, 2.933, 9.073], [0.81, 10.486, 5.974], [1.608, 1.751, 13.708], [8.231, 9.89, 6.108], [2.298, 6.971, 13.627], [6.703, 7.015, 11.683], [2.13, 5.342, 13.399], [2.014, 0.762, 12.471], [0.596, 0.721, 8.36], [4.474, 3.252, 11.914], [2.849, 2.096, 14.668], [3.448, 6.298, 5.499], [4.139, 8.991, 5.209], [7.408, 8.506, 11.752], [3.255, 0.574, 11.453], [7.445, 2.172, 9.825], [2.056, 1.378, 8.678], [2.479, 7.595, 12.115], [9.211, 8.36, 9.738], [0.928, 3.083, 13.089], [6.671, 6.65, 10.105], [4.958, 3.766, 13.355], [9.988, 4.232, 10.228], [4.416, 1.632, 11.798], [1.498, 8.148, 5.08], [10.365, 4.466, 8.667], [8.45, 1.826, 11.063], [6.758, 9.815, 5.449], [2.825, 8.132, 7.29], [6.257, 3.178, 9.483], [8.307, 6.558, 7.96], [2.994, 7.885, 5.682], [3.858, 7.988, 9.726], [2.779, 0.603, 9.901], [1.633, 4.276, 12.27], [8.932, 0.849, 6.499], [1.022, 7.349, 14.587], [9.318, 9.075, 5.181], [3.603, 5.219, 6.76], [0.397, 2.699, 6.752], [4.455, 2.186, 7.147], [5.073, 0.924, 6.31], [5.516, 3.76, 10.801], [0.599, 4.899, 11.216], [5.297, 2.321, 8.546], [10.45, 8.149, 7.289], [1.056, 3.74, 7.86], [5.105, 7.379, 12.003], [9.045, 8.014, 8.118], [8.076, 9.159, 7.54], [2.121, 5.813, 23.861], [3.73, 10.092, 18.22], [9.117, 5.813, 23.857], [7.444, 0.645, 16.105], [2.086, 7.25, 20.151], [3.884, 6.15, 19.775], [0.959, 2.148, 17.058], [9.183, 8.637, 18.288], [9.11, 3.004, 23.917], [2.116, 0.562, 23.867], [0.368, 1.854, 23.495], [0.372, 0.601, 21.911], [7.352, 0.76, 19.698], [9.123, 9.692, 22.397], [9.122, 0.564, 23.868], [0.367, 3.327, 22.108], [3.869, 7.103, 23.493], [9.35, 5.113, 15.875], [0.68, 7.286, 18.009], [5.618, 8.253, 23.92], [7.442, 6.043, 19.814], [5.614, 0.562, 23.853], [0.48, 6.131, 16.328], [7.376, 0.596, 21.911], [2.12, 4.44, 22.39], [9.12, 4.795, 20.291], [2.139, 4.664, 20.102], [2.218, 9.986, 20.307], [5.63, 3.458, 18.616], [5.64, 10.018, 20.145], [9.114, 4.438, 22.391], [7.355, 5.849, 21.911], [0.352, 5.992, 19.812], [3.843, 0.883, 19.788], [2.988, 3.786, 11.549], [5.612, 4.442, 22.394], [2.121, 3.005, 23.918], [8.996, 9.97, 20.248], [2.119, 8.255, 23.919], [4.0, 4.734, 18.263], [1.978, 1.984, 19.586], [0.388, 9.822, 18.528], [7.373, 8.573, 22.108], [9.207, 1.895, 19.446], [5.614, 5.811, 23.872], [5.489, 0.205, 15.683], [3.857, 0.594, 21.906], [1.7, 10.15, 16.274], [5.62, 9.684, 22.39], [5.611, 3.003, 23.918], [9.289, 7.293, 19.832], [3.87, 8.569, 22.1], [3.676, 7.458, 18.175], [3.864, 1.853, 23.487], [2.192, 3.664, 18.241], [3.866, 3.317, 22.092], [6.977, 1.974, 17.933], [7.368, 7.102, 23.495], [0.372, 8.573, 22.098], [0.373, 5.85, 21.906], [7.361, 3.323, 22.098], [0.295, 0.793, 19.867], [0.372, 7.106, 23.489], [2.12, 9.691, 22.392], [3.873, 5.846, 21.909], [2.147, 8.669, 18.696], [5.563, 2.025, 20.032], [7.494, 7.371, 18.234], [7.364, 1.856, 23.489], [9.124, 8.253, 23.92], [5.628, 7.143, 19.938], [3.935, 2.294, 17.942], [9.912, 9.159, 14.497], [2.116, 4.885, 16.345], [3.577, 0.862, 16.337], [6.048, 4.823, 15.566], [7.823, 9.802, 14.634], [3.683, 7.072, 14.447], [7.235, 4.767, 18.168], [5.965, 7.867, 16.08], [3.986, 4.944, 15.087], [7.523, 9.976, 18.017], [0.425, 0.984, 14.555], [9.358, 7.836, 16.317], [9.535, 0.336, 16.52], [7.857, 2.427, 15.424], [0.364, 4.72, 18.169], [9.039, 3.262, 17.467], [5.741, 8.831, 14.184], [7.45, 6.308, 16.347], [5.59, 8.595, 18.246], [7.172, 3.881, 13.818]]}, "structure_after_r2SCAN": {"cell_angstrom": [10.5, 10.5, 29.0], "elements": "Si Si O O O Si O Si Si O O Si O O Si O O O O O O Si O O Si Si Si Si O O O Si O O O O Si O Si O O O O O Si O O O Si O O Si O Si O O Si O O O Si O Si O O O O O Si O Si O O O O Hf O Hf O Hf O O Hf O Hf Hf O O Hf O O O Hf O Hf O Hf O O O Hf O Hf O Hf Hf O Hf O O O O O O O O O O O O Hf O O O O Hf Hf O O Hf O O O Hf Hf Hf O Hf O O Hf O O O Eu O Eu O O O O O Eu O O O O O O La La Eu Eu Eu", "tags": "01101100010001111011011010111101100111011111110010010011101000001100010021211111222212222112121221111122111221211121212122121212122221222111221111111111111111111111", "positions_angstrom": [[5.265, 9.789, 6.135], [7.606, 5.71, 9.18], [5.82, 5.047, 20.052], [4.364, 3.748, 6.54], [8.624, 5.113, 10.315], [0.686, 0.962, 16.21], [2.082, 4.79, 7.191], [4.171, 7.804, 8.149], [0.012, 1.104, 6.862], [4.066, 9.754, 11.748], [4.382, 6.175, 7.868], [0.307, 8.926, 5.871], [2.952, 1.602, 7.345], [8.815, 0.25, 10.881], [8.962, 9.149, 11.122], [7.822, 2.319, 12.37], [7.262, 6.18, 12.865], [5.263, 8.869, 7.513], [9.819, 2.741, 10.671], [10.014, 8.861, 12.277], [6.665, 4.502, 8.661], [3.89, 8.195, 11.302], [1.802, 2.934, 9.073], [0.81, 10.486, 5.974], [1.661, 1.934, 13.63], [8.231, 9.89, 6.108], [2.397, 7.085, 13.551], [6.765, 7.105, 11.657], [2.154, 5.473, 13.325], [2.05, 0.816, 12.486], [0.596, 0.721, 8.36], [4.536, 3.356, 11.9], [2.924, 2.395, 14.5], [3.448, 6.298, 5.499], [4.139, 8.991, 5.209], [7.481, 8.592, 11.693], [3.281, 0.648, 11.448], [7.501, 2.168, 9.75], [2.056, 1.378, 8.678], [2.533, 7.704, 12.038], [9.252, 8.35, 9.708], [0.969, 3.202, 12.92], [6.696, 6.686, 10.094], [5.077, 3.89, 13.308], [10.005, 4.281, 10.228], [4.406, 1.738, 11.8], [1.498, 8.148, 5.08], [10.365, 4.466, 8.667], [8.483, 1.831, 11.01], [6.758, 9.815, 5.449], [2.825, 8.132, 7.29], [6.294, 3.162, 9.457], [8.307, 6.558, 7.96], [2.994, 7.885, 5.682], [3.896, 8.042, 9.711], [2.793, 0.626, 9.904], [1.706, 4.425, 12.176], [8.932, 0.849, 6.499], [1.161, 7.524, 14.512], [9.318, 9.075, 5.181], [3.603, 5.219, 6.76], [0.397, 2.699, 6.752], [4.455, 2.186, 7.147], [5.073, 0.924, 6.31], [5.614, 3.767, 10.788], [0.643, 5.017, 11.129], [5.297, 2.321, 8.546], [10.45, 8.149, 7.289], [1.056, 3.74, 7.86], [5.186, 7.495, 11.971], [9.045, 8.014, 8.118], [8.076, 9.159, 7.54], [2.282, 6.236, 23.656], [3.864, 10.455, 18.087], [9.278, 6.236, 23.652], [7.646, 0.879, 15.989], [2.248, 7.638, 19.997], [4.038, 6.519, 19.584], [1.023, 2.313, 17.046], [9.343, 8.991, 18.08], [9.271, 3.427, 23.712], [2.277, 0.986, 23.662], [0.529, 2.278, 23.29], [0.533, 1.024, 21.706], [7.509, 1.136, 19.527], [9.284, 10.115, 22.192], [9.283, 0.987, 23.664], [0.528, 3.75, 21.904], [4.03, 7.526, 23.288], [9.522, 5.362, 15.693], [0.85, 7.637, 17.854], [5.779, 8.676, 23.715], [7.606, 6.427, 19.624], [5.775, 0.985, 23.648], [0.604, 6.384, 16.235], [7.538, 1.019, 21.706], [2.281, 4.863, 22.184], [9.281, 5.208, 20.112], [2.305, 5.068, 19.923], [2.364, 10.386, 20.126], [5.799, 3.846, 18.384], [5.801, 10.426, 19.971], [9.275, 4.861, 22.186], [7.516, 6.272, 21.706], [0.501, 6.397, 19.64], [4.013, 1.276, 19.622], [3.088, 3.963, 11.481], [5.773, 4.866, 22.188], [2.282, 3.428, 23.713], [9.161, 10.357, 20.06], [2.28, 8.678, 23.714], [4.141, 5.097, 18.064], [2.159, 2.375, 19.461], [0.558, 10.171, 18.377], [7.534, 8.996, 21.903], [9.355, 2.253, 19.291], [5.775, 6.234, 23.666], [5.704, 0.509, 15.518], [4.018, 1.017, 21.701], [1.87, 10.347, 16.128], [5.78, 10.107, 22.185], [5.772, 3.426, 23.713], [9.445, 7.686, 19.639], [4.031, 8.992, 21.895], [3.787, 7.793, 17.989], [4.025, 2.276, 23.282], [2.346, 4.021, 18.132], [4.027, 3.74, 21.887], [7.124, 2.3, 17.737], [7.529, 7.525, 23.29], [0.533, 8.996, 21.893], [0.534, 6.273, 21.701], [7.522, 3.746, 21.893], [0.471, 1.172, 19.674], [0.533, 7.53, 23.284], [2.281, 10.114, 22.186], [4.034, 6.269, 21.704], [2.296, 9.027, 18.545], [5.716, 2.427, 19.81], [7.667, 7.715, 18.02], [7.525, 2.28, 23.284], [9.285, 8.676, 23.716], [5.781, 7.511, 19.73], [4.068, 2.674, 17.749], [10.133, 9.376, 14.377], [2.189, 5.075, 16.231], [3.748, 1.166, 16.17], [6.203, 4.802, 15.638], [7.99, 10.035, 14.504], [3.794, 7.191, 14.328], [7.431, 5.113, 18.033], [6.057, 8.127, 15.824], [4.12, 5.088, 15.064], [7.681, 10.321, 17.869], [0.509, 1.222, 14.538], [9.532, 8.059, 16.171], [9.683, 0.383, 16.426], [8.212, 2.603, 15.305], [0.504, 5.076, 18.039], [9.197, 3.582, 17.327], [5.924, 9.193, 13.97], [7.579, 6.567, 16.127], [5.73, 8.951, 18.025], [7.346, 3.971, 13.741]]}, "run_times": ["melt and quench of 2 cells with the learned potential PET-MAD, 64 runs (164 atoms): 1,841 to 7,386 s each on 4 vCPUs (AMD EPYC, Intel Xeon).", "r²SCAN relaxation in VASP, 128 runs (164 atoms): 1,684 to 7,032 s each on 16 vCPUs (AMD EPYC, Intel Xeon).", "HSE06 single point in VASP, 4 runs (164 atoms): 1,469 to 5,395 s each on 16 vCPUs (AMD EPYC, Intel Xeon)."]}